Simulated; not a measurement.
{"formula": "Sn(PO4)F", "space_group": "Pnma", "property": "effective masses", "method": {"name": "r²SCAN without spin–orbit coupling or phonons, as the bare bands' conductivity masses, averaged over each edge's carriers at 300 K", "program": "The DFT code and BoltzTraP2 26.3.1", "known_error": "We have no test on bands as narrow as its holes', whose masses depend strongly on the functional, and whose real carriers often hop as small polarons, while in our tests the electrons' masses of 12 semiconductors were 8% off HSE06's."}, "notes": ["A carrier's mass is the harmonic mean over directions.", "The distance to the next band is the least at one k-point, among the states within 0.1 eV of the edge.", "Coordinates of k are in the reciprocal axes of the conventional cell.", "The remaining notes are on the crystal's structure and ground state.", "The gap in r²SCAN is typically 20 to 30% too narrow, by our tests."], "structure": {"cell": {"a": 7.731, "b": 6.4, "c": 7.254}, "sites": [["Sn", "4c", 0.1264, 0.25, 0.248], ["P", "4c", 0.3732, 0.25, 0.6285], ["O", "4c", 0.0399, 0.25, 0.9872], ["O", "4c", 0.2111, 0.25, 0.5077], ["O", "8d", 0.1284, 0.5607, 0.2575], ["F", "4c", 0.3775, 0.25, 0.1536]], "relaxed_in": "r²SCAN", "starting_structure": "a calculated one from the Materials Project"}, "values": {"electron_mass_mₑ": 0.48, "electron_masses_by_direction_mₑ": {"along b": 0.36, "along a": 0.54, "along c": 0.64}, "electron_density_of_states_mass_mₑ": 0.49, "effective_density_of_conduction_states_at_300_K_per_cm3": 8.6e+18, "conduction_bottom_at": "Γ", "distance_to_the_next_conduction_band_eV": 1.27, "hole_mass_mₑ": 4.8, "hole_masses_by_direction_mₑ": {"along b": 1.9, "along c": 17, "along a": 25}, "hole_density_of_states_mass_mₑ": 9.5, "effective_density_of_valence_states_at_300_K_per_cm3": 7.4e+20, "valence_top_at": "zone-boundary point k = (0, 0, 0.5)", "distance_to_the_next_valence_band_eV": 0.0}, "ground_state": {"method": "r²SCAN", "program": "dft", "energy_above_hull_meV_per_atom": 0, "magnetic_order": "none"}, "notes_on_the_results": {"notes": ["Two bands meet at the valence top."]}, "run_times": {"this_property": ["r²SCAN single point with band energies, 6 runs (28 atoms, 36 k-points): from 11 s (bands at 39 k-points) to 35 s (bands at 320 k-points) on 16 vCPUs (AMD EPYC), summing to 2.1 min.", "r²SCAN single point with band energies (28 atoms, 36 k-points, bands at 1 k-point): 16 s on 4 vCPUs (AMD EPYC).", "BoltzTraP2, band interpolation and Boltzmann transport (28 atoms, 9 bands, 463 irreducible k-points): 12 s on 4 vCPUs (Intel Xeon).", "Together these used 36 vCPU-minutes."]}}